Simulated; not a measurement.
{"property": "capture of carriers at a defect's level", "host": "rhombohedral LaAlO₃", "formula": "LaAlO3", "space_group": "R-3c", "defect": "N on a site of O", "symbol": "N_O", "level": "(0/-1)", "series": ["Capture at the levels of N_O in rhombohedral LaAlO₃", "Capture at the (0/-1) level of N_O in rhombohedral LaAlO₃, alone and with a neighbouring defect", "Capture at the (0/-1) level of defects on a site of O in rhombohedral LaAlO₃", "Capture at the (0/-1) level of N on an anion's site, in several hosts"], "method": "Every value is calculated by DFT, and not measured, in our plane-wave PAW DFT code. Each is under its method's name: the screened hybrid HSE06; DD-r²SCAN, which is r²SCAN with a share of 1/ε∞ = 0.226 of unscreened exact exchange; the middle-range hybrid HISS; or plain r²SCAN, whose gap is too narrow. The cell has 160 sites, on r²SCAN's lattice, with one mean-value k-point and smooth cutoffs centred on 510 eV (HSE06 and HISS) and 540 eV (DD-r²SCAN and r²SCAN). Each charge's start came from a search of many sites, shapes and spins in r²SCAN and HSE06, on an earlier build. HSE06 relaxed those starts. To find two states that a downhill path joins, one charge's structure is then given the other charge and relaxed. Each method relaxed both states at those spins, and followed each along the line through the minima, with closed shells kept unpolarised. Lower electronic states were searched for at both minima's structures, and not at the other points. The points take a looser SCF tolerance than the default, which moved a test's energy by under 0.2 meV. Where the carrier leaves its orbital on the defect, the difference of the two curves is extended as a straight line. Levels have Kumagai and Oba's correction (Phys. Rev. B 89, 195205), and count from that method's own band edges. The ions beyond the cell are added, as a second vibration that a point charge displaces, to the relaxation energies, Huang–Rhys factors, light, barriers and cross-sections. Cross-sections follow Alkauskas, Yan and Van de Walle (Phys. Rev. B 90, 075202), on each method's anharmonic curves. All take HSE06's electron–phonon coupling with the bands within 26 meV of the edge, uncorrected for the cell's charge, and a point charge's Sommerfeld factor at HSE06's harmonic mean mass. That analysis is by our own code. There is no spin–orbit coupling, dispersion term, vibrational entropy or narrowing of the gap by vibrations.", "lab_check": {"result": "This kind missed most of the marks that were set before it was compared with measurements. Only its levels passed. The figures are HSE06's, mostly for Si, Ge and GaN, and no gate oxide or silicon nitride was checked.", "levels": "Passed in HSE06 and DD-r²SCAN, and missed in the other two. 55 of 57 were found, and missed by 0.13 eV on average (10% of the gap), and by up to 0.67. DD-r²SCAN's missed by 0.13, HISS's by 0.18 and r²SCAN's by 0.28. Differences within a host missed by 0.14 eV, which is 90% of their mean size, though those over 0.2 eV had the right sign in 93% of pairs. The only three in oxides (Ga₂O₃ and ZnO) were all about 0.4 eV too shallow (34 to 71% of their depth). HSE06's gaps of GaN and AlN are 8% too narrow, and the other hybrids' 5 to 16% too wide. Oxides' gaps may be further off.", "relaxation_energies": "Missed. 20 were too large by 0.17 eV on average (53% of the measured mean), as an offset and not a factor, and the other hybrids' were larger still. In GaN about 0.07 eV of that comes from how the measured ones are defined. Changes within a host were good to 28%, and those over 0.1 eV had the right sign in 96% of pairs. Ten phonon energies were 37% too low, largely as they leave out the ions beyond the cell.", "light": "Missed. All 16 energies were too low, by 0.45 eV on average (17%; DD-r²SCAN's missed by 12% and HISS's by 11%) and by up to 1.3 in ZnO, though changes over 0.2 eV within a host all had the right sign. Ten widths in GaN were within 11% on average, but their order was unreliable.", "cross_sections": "Missed badly. 30 of 44 got a value. The 16 that release under three times their relaxation energy were off by a median factor of 10, and by up to 10⁵. The other 14 were off by a median factor of about 6,000, and by up to 10¹⁰ or more, nearly all too low, as were all 7 at attractive centres.", "barriers": "Missed. The cross-sections' own had a value for only 11, which missed by 0.02 eV on average, or as much as their size. Of the 16 classical barriers on the curves, 8 were under 0.1 eV, and the rest were 0.12 to 2.3 eV. So a high barrier or a small cross-section here doesn't show that the real capture is slow."}, "known_error": "A random sample, of 69 levels of 25 defects, was repeated in HSE06 in a cell about twice as large, at one k-point. In gaps over 2 eV the levels moved by 0.3% of the gap on average, the relaxation energies by 1.5% of their mean and the barriers by 5% of theirs. In narrower gaps those were 1.3%, 7% and 27%, the last mostly in a few cases. Cross-sections typically moved under twofold, but at worst by over 10⁵ (in Ge). By the later, fuller set of those repeats, about one in nine distances between the minima, and one in seven Huang–Rhys factors, moved by 10% or more. Searching 26 crossings in all coordinates changed their barriers by about 20% of their mean, and lowered 5 by over 0.1 eV. In a small cell, VASP's HSE06 repeated 172 sums of the two relaxation energies to 0.3% of their mean in the wider gaps, and to 0.5% in the narrower. In one more it ended in another electronic state, and was 55% higher. A barrier that rests on an extended curve is rough. Searching 61 defects again, with three times the random moves, found a lower state at 7 of their 183 stable charges (4%).", "definitions": "Q is the mass-weighted distance along the straight line from the higher charge's minimum (x = 0) to the lower's (x = 1). A charge's relaxation energy is its energy at the other's structure above its own minimum. Its phonon energy is from the cell's curvature along Q about that minimum, and its Huang–Rhys factor counts the phonons in its relaxation. A barrier on the curves is the least classical energy at which the two states meet, with the carrier at its band's edge. Tunnelling or a crossing off the line can make a real activation energy far lower, and a repulsive centre's field adds to it. Marcus's is (released − λ)²/4λ, for the mean relaxation energy λ, where the two are within twofold. A capture is inverted if it releases more than the final charge's relaxation energy. Light's energies are vertical ones, between the level and that band's edge. They're given where they lie in the gap and both charges keep the carrier on the defect, and don't show that it glows. A width is at half height, for a Gaussian. It takes one vibration along the line for all those in the cell, and so is narrower than they would give wherever soft and stiff ones both take part. A cross-section is for direct capture by many phonons alone, into one final structure, and is the coefficient over √(3kT/m), with the density-of-states mass. It leaves out capture through excited or hydrogen-like states, other vibrations, Auger capture and light, so a real one can be far larger. The carrier is taken to be in its band, though many oxides trap holes by themselves. A host's atom between the sites, with an empty site beside it, has sometimes just swung aside by about 1 Å, with its bonds whole. A small v is a vacancy.", "band_gap_eV": {"HSE06": 5.47, "DD-r²SCAN": 6.24, "HISS": 6.16, "r²SCAN": 4.39}, "level_above_valence_band_eV": {"HSE06": 1.94, "DD-r²SCAN": 2.52, "HISS": 2.6, "r²SCAN": 1.26}, "distance_between_the_minima_u½Å": {"HSE06": 2.59, "DD-r²SCAN": 2.57, "HISS": 2.68, "r²SCAN": 2.41}, "longest_move_of_an_atom_Å": {"HSE06": 0.12, "DD-r²SCAN": 0.11, "HISS": 0.12, "r²SCAN": 0.11}, "part_of_each_relaxation_energy_from_ions_beyond_the_cell_eV": 0.33, "states": [{"charge": 0, "net_spin_μB": 1, "structure_in_HSE06": "One N lies on a 6-fold site of O, with 2 Al at 1.94 Å and 3 La at 2.55 to 2.71 Å.", "relaxation_energy_eV": {"HSE06": 1.01, "DD-r²SCAN": 1.06, "HISS": 1.12, "r²SCAN": 0.9}, "phonon_energy_meV": {"HSE06": 30, "DD-r²SCAN": 31, "HISS": 31, "r²SCAN": 30}, "Huang_Rhys_factor": {"HSE06": 27.0, "DD-r²SCAN": 28.0, "HISS": 30.0, "r²SCAN": 24.0}}, {"charge": -1, "net_spin_μB": 0, "structure_in_HSE06": "One N lies on a 6-fold site of O, with 2 Al at 1.90 Å and 4 La at 2.45 to 2.77 Å.", "relaxation_energy_eV": {"HSE06": 1.08, "DD-r²SCAN": 1.12, "HISS": 1.17, "r²SCAN": 1.0}, "phonon_energy_meV": {"HSE06": 31, "DD-r²SCAN": 32, "HISS": 32, "r²SCAN": 31}, "Huang_Rhys_factor": {"HSE06": 29.0, "DD-r²SCAN": 29.0, "HISS": 31.0, "r²SCAN": 25.0}}], "electron_capture": {"reaction": "N_O(0) + e⁻ → N_O(-1)", "centre": "neutral", "energy_released_eV": {"HSE06": 3.52, "DD-r²SCAN": 3.72, "HISS": 3.56, "r²SCAN": 3.13}, "Marcus's_barrier_eV": {"HSE06": 1.46, "DD-r²SCAN": 1.58, "HISS": 1.28, "r²SCAN": 1.26}, "emitted_light_eV": {"HSE06": 2.44, "DD-r²SCAN": 2.6, "HISS": 2.39, "r²SCAN": 2.13}, "its_width_at_0_K_eV": {"HSE06": 0.52, "DD-r²SCAN": 0.53, "HISS": 0.53, "r²SCAN": 0.51}, "absorbed_light_that_frees_the_carrier_eV": {"HSE06": 4.54, "DD-r²SCAN": 4.79, "HISS": 4.67, "r²SCAN": 4.03}, "doubts_on_the_cross_section": "In HSE06 the capture releases over three times its relaxation energy, where one vibration gives far too little, and other routes usually take over.", "direct_multiphonon_cross_section_at_300_K_cm²": {"HSE06": "under 1e-24", "DD-r²SCAN": "under 1e-24", "HISS": "under 1e-24", "r²SCAN": "under 1e-24"}, "in_HSE06": {"coupling_eV_per_u½Å": 0.017, "coupling_taken_at": "N_O(-1)", "Sommerfeld_factor_at_300_K": 1.0}}, "hole_capture": {"reaction": "N_O(-1) + h⁺ → N_O(0)", "centre": "attractive", "energy_released_eV": {"HSE06": 1.94, "DD-r²SCAN": 2.52, "HISS": 2.6, "r²SCAN": 1.26}, "barrier_rests_on_an_extended_curve_in": "HSE06, DD-r²SCAN, HISS and r²SCAN", "barrier_on_the_curves_eV": {"r²SCAN": 0.05}, "Marcus's_barrier_eV": {"HSE06": 0.19, "DD-r²SCAN": 0.47, "HISS": 0.47, "r²SCAN": 0.03}, "emitted_light_eV": {"HSE06": 0.93, "DD-r²SCAN": 1.46, "HISS": 1.49, "r²SCAN": 0.36}, "its_width_at_0_K_eV": {"HSE06": 0.48, "DD-r²SCAN": 0.5, "HISS": 0.51}, "absorbed_light_that_frees_the_carrier_eV": {"HSE06": 3.03, "DD-r²SCAN": 3.64, "HISS": 3.77, "r²SCAN": 2.26}, "doubts_on_the_cross_section": "An attractive centre often captures much faster through its hydrogen-like states.", "direct_multiphonon_cross_section_at_300_K_cm²": {"HSE06": 1.9e-17, "DD-r²SCAN": 2.1e-20, "HISS": 2.1e-20, "r²SCAN": 1.9e-15}, "its_range_among_the_hybrids_in_decades": 3.0, "in_HSE06": {"coupling_eV_per_u½Å": 0.0054, "coupling_taken_at": "N_O(0)", "Sommerfeld_factor_at_300_K": 7.6, "coefficient_at_300_K_cm³_per_s": 1.4e-10, "cross_section_cm²": {"150 K": 1.2e-17, "450 K": 3.8e-17}, "its_activation_energy_near_300_K_eV": 0.04}}, "agreement_between_methods": {"the_level_lies": {"in the gap's lower half": "HSE06, DD-r²SCAN, HISS and r²SCAN"}, "the_lower_barrier_on_the_curves_is": {"the hole's": "HSE06, DD-r²SCAN, HISS and r²SCAN"}, "the_electron's_capture_is": {"inverted": "HSE06, DD-r²SCAN, HISS and r²SCAN"}, "the_hole's_capture_is": {"inverted": "HSE06, DD-r²SCAN, HISS and r²SCAN"}, "range_of_λ_among_the_hybrids_as_percent_of_its_mean": 8}, "atoms_in_HSE06": {"orbital_that_takes_the_carrier": "By Löwdin's projections at x = 0.5 and one k-point, which can make like atoms differ, it has 62% on N1 (mostly p) and 8% on La1 (mostly d), and 1% on the half of the atoms that is furthest from the defect.", "bonds_and_near_distances_that_change_most_Å_from_0_to_-1": ["La3–O9 2.650 → 2.780", "La1–O10 2.835 → 2.953", "La3–N1 2.711 → 2.608", "La1–N1 2.554 → 2.453", "La5–O1 2.717 → 2.617", "La6–O2 2.709 → 2.611"], "columns": "atom | place at x = 0, in Å from the defect's middle | move to x = 1, in Å | moments at x = 0 and 1, in μB | Bader charges likewise", "nearest_atoms": ["N1 | 0.00 0.00 0.00 | 0.00 0.00 0.00 | 0.67 0.00 | -1.58 -2.10", "Al1 | 1.45 0.66 -1.10 | -0.04 -0.01 0.02 | 0.02 0.00 | 2.58 2.58", "Al2 | -1.29 -0.92 1.12 | 0.03 0.02 -0.02 | 0.02 0.00 | 2.58 2.58", "La1 | -1.26 2.22 0.04 | 0.04 -0.09 -0.03 | 0.05 0.00 | 2.17 2.14", "O1 | 0.19 -1.50 2.16 | -0.06 -0.06 0.09 | 0.04 0.00 | -1.58 -1.59", "O2 | 2.65 -0.31 0.01 | 0.09 0.02 -0.05 | 0.04 0.00 | -1.58 -1.59", "La2 | -1.24 -0.93 -2.18 | 0.02 0.04 0.07 | 0.03 0.00 | 2.18 2.15", "O3 | 0.18 1.58 -2.17 | 0.03 0.04 -0.06 | 0.03 0.00 | -1.58 -1.59", "La3 | 1.43 0.67 2.20 | -0.04 -0.05 -0.07 | 0.02 0.00 | 2.18 2.15", "O4 | -2.70 -0.31 0.01 | -0.05 -0.01 0.01 | 0.02 0.00 | -1.59 -1.59", "O5 | 1.29 -0.89 -2.24 | 0.00 0.00 0.00 | 0.00 0.00 | -1.59 -1.59", "O6 | -1.11 -2.52 0.04 | 0.00 0.00 0.01 | 0.00 0.00 | -1.59 -1.59", "O7 | -1.49 0.64 2.23 | 0.00 -0.01 0.01 | 0.00 0.00 | -1.59 -1.59", "O8 | 1.65 2.23 -0.01 | 0.00 0.00 0.00 | 0.00 0.00 | -1.59 -1.59", "La4 | 1.41 -2.48 -0.01 | -0.03 0.08 0.01 | 0.02 0.00 | 2.19 2.17", "La5 | -1.26 -0.90 4.38 | 0.01 -0.01 -0.01 | 0.00 0.00 | 2.19 2.19", "La6 | 4.11 -0.92 -2.19 | -0.01 0.01 0.01 | 0.00 0.00 | 2.19 2.19", "O9 | 2.67 1.58 4.37 | 0.02 0.00 0.02 | 0.00 0.00 | -1.59 -1.60", "O10 | -2.70 4.67 -0.01 | 0.00 0.02 0.01 | 0.00 0.00 | -1.59 -1.60"]}, "curves_in_HSE06": {"columns": "x | Q in u½Å | the cell's energy in eV above its own minimum, of N_O(0) | of N_O(-1). Brackets mark a point that the curve leaves out, as one charge's electrons are changing their state there or before it, and a dash one that wasn't obtained.", "points": ["-1.91 | -4.94 | 2.602 | 6.100", "-1.40 | -3.63 | 1.401 | 4.219", "-0.92 | -2.38 | 0.601 | 2.725", "-0.44 | -1.15 | 0.141 | 1.563", "0.00 | 0.00 | 0.000 | 0.757", "0.25 | 0.65 | 0.044 | 0.428", "0.50 | 1.29 | 0.175 | 0.192", "0.75 | 1.94 | 0.393 | 0.048", "1.00 | 2.59 | 0.687 | 0.000", "1.43 | 3.70 | (1.335) | 0.143", "1.87 | 4.85 | – | 0.605", "2.32 | 6.01 | – | 1.405", "2.79 | 7.22 | – | 2.606"]}, "host_crystal": {"primitive_cell_Å": ["-2.6844 1.5498 4.3704", "-2.6844 -1.5498 -4.3704", "0.0000 -3.0997 4.3704"], "supercell_matrix": [[-1, 1, -1], [-1, 1, 3], [3, 1, -1]], "nearest_image_Å": 13.1, "means_over_directions_in_r²SCAN": {"optical_permittivity": 4.42, "static_permittivity": 27.1, "mean_longitudinal_optical_phonon_meV": 78}, "masses_of_one_band_and_valley_in_HSE06": {"electron": {"density_of_states": 0.57, "harmonic_mean": 0.56}, "hole": {"density_of_states": 2.6, "harmonic_mean": 1.6}}}, "run_times": ["HSE06 relaxation and search for lower electronic states in our DFT code, 3 runs (160 atoms): 20 to 33 s each on one H100.", "HSE06 in our DFT code: both charges' relaxations, the points of both curves, and the searches for lower electronic states (160 atoms): 210 s on one H100.", "HSE06 relaxation of the perfect supercell, and band edges in the primitive cell, in our DFT code (160 atoms): 13 s on one H100.", "HSE06 electron–phonon couplings with the band edges in our DFT code (160 atoms): 165 s on one H100.", "DD-r²SCAN in our DFT code: both charges' relaxations, the points of both curves, and the searches for lower electronic states (160 atoms): 248 s on one H100.", "DD-r²SCAN relaxation of the perfect supercell, and band edges in the primitive cell, in our DFT code (160 atoms): 14 s on one H100.", "HISS in our DFT code: both charges' relaxations, the points of both curves, and the searches for lower electronic states (160 atoms): 255 s on one H100.", "HISS relaxation of the perfect supercell, and band edges in the primitive cell, in our DFT code (160 atoms): 25 s on one H100.", "r²SCAN in our DFT code: both charges' relaxations, the points of both curves, and the searches for lower electronic states (160 atoms): 1,137 s on 32 vCPUs (AMD EPYC 9755).", "r²SCAN relaxation of the perfect supercell, and band edges in the primitive cell, in our DFT code (160 atoms): 40 s on 32 vCPUs (Intel Xeon)."]}